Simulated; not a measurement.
{"formula": "Rb2TlTcI8", "space_group": "P2/m", "property": "magnetic ground state among collinear orders", "method": {"name": "r²SCAN+rVV10", "program": "dft", "known_error": "On insulators without a U in our tests, it told rightly whether a magnet has a net moment or is an antiferromagnet in 124 of 135, missed measured ordered moments by 0.4 μB on average, and gave an order to 9 of 22 that really have none. Its competing phases and elements may have used any of our builds. Put on one zero, their energies agreed within 0.13 meV per atom in nine of ten, but about one magnetic run in fifty ended in another state."}, "notes": ["The moments are spins alone, and a site's is that within a sphere whose radius is about 0.4 of its atom's shortest bond. That holds only a third to three quarters of a 4d or 5d ion's spin.", "The values with spin–orbit coupling rest on a further run, with no atom moved and the spins started along c. All the others leave it out.", "The ground state's band edges weren't searched for again with spin–orbit coupling, so its gap with that may be too wide. The ground state's two gaps alone don't show whether spin–orbit coupling has inverted the bands.", "Without a U, the gap in r²SCAN+rVV10 of a compound with moments on an open d shell can be several times too narrow."], "caution": "Some of these results are doubtful; see the notes after them.", "values": {"magnetic_order": "antiferromagnetic", "kind_of_order_is_decided_in_this_method": true, "net_moment_μB_per_formula_unit": 0.0, "site_moments_μB": {"Tc": [2.04, -2.04]}, "with_spin_orbit": {"sizes_of_spin_moments_μB": {"Tc": 1.99}}, "without_it_on_the_same_k_points": {"sizes_of_spin_moments_μB": {"Tc": 2.02}}, "list_of_orders": [{"order": "the ground state's order (spins opposed in all of the Tc–Tc pairs at 6.51 Å, none at 8.73 Å and all at 9.01 Å)", "energy_meV_per_magnetic_atom": -28}, {"order": "spins opposed in none of the Tc–Tc pairs at 6.51 Å, all at 8.73 Å and all at 9.01 Å", "energy_meV_per_magnetic_atom": -19.5}, {"order": "spins opposed in all of the Tc–Tc pairs at 6.51 Å, none at 8.73 Å and none at 9.01 Å", "energy_meV_per_magnetic_atom": -17.7}, {"order": "spins opposed in all of the Tc–Tc pairs at 6.51 Å, all at 8.73 Å and all at 9.01 Å", "energy_meV_per_magnetic_atom": -11.0}, {"order": "parallel spins", "energy_meV_per_magnetic_atom": 0}]}, "structure": {"cell": {"a": 6.51, "b": 8.902, "c": 8.774, "beta": 94.07}, "sites": [["Rb", "2i", 0, 0.241, 0], ["Tl", "1c", 0, 0, 0.5], ["Tc", "1f", 0, 0.5, 0.5], ["I", "2m", 0.3185, 0, 0.7858], ["I", "2n", 0.2631, 0.5, 0.7595], ["I", "4o", 0.2364, 0.283, 0.3789]], "relaxed_in": "r²SCAN+rVV10", "starting_structure": "a calculated one from the Alexandria database"}, "ground_state": {"method": "r²SCAN+rVV10", "program": "dft", "energy_above_hull_meV_per_atom": 107}, "notes_on_the_results": {"notes": ["By their coarse meshes of k-points, the list's energies can be several meV off.", "The crystal's relaxation moved far from the starting structure.", "Spins are opposed in all of the Tc–Tc pairs at 6.51 Å and in none at 8.77 Å. The spins form alternating (110) layers, 5.2 Å apart. With its spins parallel, the net moment is 2.20 μB per formula unit, which counts the spin outside the spheres too.", "This is the lowest state found from 13 collinear starts. The list's distances and energies, per Tc, are from rougher runs with fewer k-points, on the structure relaxed from parallel spins. With the two compared states relaxed and with the full k-points, this state lies 38 meV per Tc below parallel spins. The list leaves out further states, from −10.7 up."]}}